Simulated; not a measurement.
{"formula": "Ho2Cu(SO4)2(TeO3)2", "space_group": "P-1", "property": "magnetic ground state among collinear orders", "method": {"name": "r²SCAN+U (U = 3 eV on Cu)", "program": "our DFT code", "known_error": "It can choose the wrong order, or give one to a crystal that really has none, and on three antiferromagnets of divalent Cu in our tests, r²SCAN with a U made the strongest coupling 1.3 to 1.9 times the measured one. Its competing phases and elements may have used one too. Put on one zero, their energies agreed within 0.13 meV per atom in nine of ten, but about one magnetic run in fifty ended in another state."}, "notes": ["The moments are spins alone, and a site's is that within a sphere whose radius is about 0.4 of its atom's shortest bond.", "A label such as O5 counts that element's sites, in the structure's order.", "The values with spin–orbit coupling rest on a further run, with no atom moved and the spins started along c. All the others leave it out. That run, and the one without it on the same k-points, are VASP's in r²SCAN+U, since our DFT code can't add it with our PAW files that hold 4f electrons in the core. VASP's hold them there too.", "Ho is calculated as trivalent, with its 4f electrons held in the core, so their moment and levels are left out. Its PAW file is pslibrary's, regenerated with an added f projector that was set by agreement with VASP.", "VASP's runs for spin–orbit coupling didn't start from the ground state's filling of the orbitals, and with a U they may have ended in others.", "In our tests on ten oxides and oxychlorides of divalent Cu, the gap in r²SCAN with a U missed measured ones by 0.4 eV on average, and was from 1.0 too narrow to 0.4 too wide.", "The ground state's values with spin–orbit coupling are our DFT code's without it, plus the changes that VASP finds in r²SCAN+U, since our DFT code can't add it with our PAW files that hold 4f electrons in the core."], "caution": "Some of these results are doubtful; see the notes after them.", "values": {"magnetic_order_without_4f_moments": "antiferromagnetic", "kind_of_order_is_decided_in_this_method": true, "net_moment_without_4f_moments_μB_per_formula_unit": 0.0, "site_moments_without_4f_moments_μB": {"Cu": [0.72, -0.72], "O5": [0.06, -0.06], "O6": [0.05, -0.05]}, "with_spin_orbit": {"sizes_of_spin_moments_without_4f_moments_μB": {"Cu": 0.75}}, "without_it_on_the_same_k_points": {"sizes_of_spin_moments_without_4f_moments_μB": {"Cu": 0.75}}, "list_of_orders": [{"order": "the ground state's order (spins opposed in all of the Cu–Cu pairs at 5.15 Å, all at 7.81 Å and all at 8.08 Å)", "energy_meV_per_magnetic_atom": -1.7}, {"order": "spins opposed in all of the Cu–Cu pairs at 5.15 Å, none at 7.81 Å and none at 8.08 Å", "energy_meV_per_magnetic_atom": -1.7}, {"order": "spins opposed in all of the Cu–Cu pairs at 5.15 Å, none at 7.81 Å and all at 8.08 Å", "energy_meV_per_magnetic_atom": -1.7}, {"order": "spins opposed in all of the Cu–Cu pairs at 5.15 Å, all at 7.81 Å and none at 8.08 Å", "energy_meV_per_magnetic_atom": -1.7}, {"order": "parallel spins", "energy_meV_per_magnetic_atom": 0}]}, "structure": {"cell": {"a": 5.155, "b": 7.807, "c": 8.085, "alpha": 62.57, "beta": 74.01, "gamma": 85.19}, "sites": [["Ho", "2i", 0.0671, 0.2506, 0.5205], ["Cu", "1a", 0, 0, 0], ["Te", "2i", 0.4918, 0.7267, 0.1547], ["S", "2i", 0.2562, 0.7471, 0.7497], ["O", "2i", 0.1451, 0.5846, 0.739], ["O", "2i", 0.1412, 0.7456, 0.9368], ["O", "2i", 0.1768, 0.9222, 0.592], ["O", "2i", 0.2516, 0.5587, 0.39], ["O", "2i", 0.2513, 0.9274, 0.1588], ["O", "2i", 0.2723, 0.1878, 0.7534], ["O", "2i", 0.4476, 0.2609, 0.2874]], "relaxed_in": "r²SCAN+U (U = 3 eV on Cu)", "starting_structure": "a measured one from the Crystallography Open Database"}, "ground_state": {"method": "r²SCAN+U", "program": "our DFT code", "energy_above_hull_meV_per_atom": 0}, "notes_on_the_results": {"notes": ["By their coarse meshes of k-points, the list's energies can be several meV off.", "Spins are opposed in all of the Cu–Cu pairs at 5.15 Å. The spins form alternating (111) layers, 4.4 Å apart.", "This is the lowest state found from nine collinear starts. The list's distances and energies, per Cu, are from rougher runs with fewer k-points, on the structure relaxed from parallel spins. With the full k-points, and relaxed only where that promised a gain, this state lies 1.7 meV per Cu below parallel spins. Relaxing this order promised next to no gain, so its structure is the one to which the parallel start relaxed. The list leaves out further states, from 0.0 up.", "The electrons with a U may settle in several states, and this is the lowest that a search found in this cell."]}}